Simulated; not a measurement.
{"formula": "AgAlO2", "space_group": "R-3m", "property": "point defect", "of": {"defect": "Be on Al's site"}, "method": {"name": "r²SCAN supercell at one k-point, searched from several starting structures in PBEsol, corrected for its size, and set against HSE06's band edges", "program": "VASP 6.6.1, with our DFT code for the band edges and the permittivity, and pydefect 0.10.1 for the correction", "known_error": "Twenty-four acceptors' levels were 0.26 eV from measured ones on average, and mostly too deep; formation energies were 0.5 eV off for Schottky and Frenkel pairs, nearly all in halides, and a like calculation of neutral oxygen vacancies was 0.8 eV off."}, "notes": ["Charges from +1 to −1 were calculated, in a supercell of 72 atoms whose images lie 9.5 Å apart. There, at one mean-value k-point, away from Γ, VASP relaxed six defect structures with PBEsol, and then, with r²SCAN, the best at each charge that the defect held. A relaxation stops, often at its first step in the second functional, once it is predicted to gain under 4 meV more in the first or 8 meV in the second, and that gain is counted. One that runs out of steps may have up to 50 meV left. The size correction (after Kumagai and Oba) uses a static permittivity of 8.1 to 11.0 by axis.", "The remaining notes are on the crystal's structure and ground state.", "r²SCAN puts Cu's and Ag's filled d levels too high, so such a compound's gap is typically 0.8 to 1.5 eV too narrow, and can close."], "caution": "Some of these results are doubtful; see the notes after them.", "structure": {"cell": {"a": 2.88, "c": 18.39}, "sites": [["Ag", "3a", 0, 0, 0], ["Al", "3b", 0, 0, 0.5], ["O", "6c", 0, 0, 0.1148]], "relaxed_in": "r²SCAN", "starting_structure": "a calculated one from the Materials Cloud three-dimensional crystals database, as copied in the data set Massive Atomic Diversity"}, "values": {"host_band_gap_eV": 2.8, "stable_charges": [0, -1], "transition_levels": [{"charges": "0/-1", "above_valence_band_eV": 0.16, "below_conduction_band_eV": 2.64, "kind": "probably a shallow acceptor"}], "formation_energy_with_fermi_level_at_valence_band_top_eV": {"0": 3.18, "-1": 3.34}, "formation_energy_with_fermi_level_in_mid_gap_eV": 1.94, "growth_for_these_energies": {"chemical_potentials_from_elements_at_0_K_eV": {"Be": -5.17, "Al": -6.9}, "in_equilibrium_with": ["elemental Ag", "solid Al₂O₃ from the Materials Project", "solid BeAl₂O₄ from the Materials Project"]}, "unpaired_electrons": {"0": 1, "-1": 0}}, "ground_state": {"method": "r²SCAN", "program": "our DFT code", "energy_above_hull_meV_per_atom": 0, "magnetic_order": "none"}, "notes_on_the_results": {"notes": ["Aligned by the mean electrostatic potential, HSE06's valence-band top lies 0.72 eV below r²SCAN's, and its conduction-band bottom 0.23 eV above r²SCAN's, whose gap is 1.86 eV with the supercell's settings. Unless it is said below, a deep level stays put while those edges move, so its depth changes by that edge's shift.", "At a charge of 0 the hole has a wide orbital made of the band's own states, so that hole's energy is counted from the valence-band top, and moves with it from r²SCAN to HSE06.", "At a charge of −1, it has 6 O at 1.84 to 1.96 Å, where Al had 6 O at 1.92 Å. At a charge of 0, with one unpaired electron, it has 6 O at 1.85 to 1.96 Å, where Al had 6 O at 1.92 Å.", "By these energies the crystal can't form from O₂ at 1000 K and 1 bar (−1.10 eV for O), so the growth that needs the least of that gas is taken, whether or not it is the best.", "The following capture's numbers are only for information, and aren't settled, since a carrier has a wide orbital, which so small a cell confines. At a charge of 0 the defect can capture an electron from the conduction-band bottom, which frees 2.64 eV. The atoms then move, by 0.2 amu^½ Å in mass-weighted distance, and give 0.15 eV to phonons, so the emission peaks at 2.49 eV. Of that relaxation, 0.14 eV is the correction for the cell's size, mostly for the ions' polarisation beyond it. The motion and its forces are only those within the cell. They relax too little within the cell for the phonons' energy to be told from noise, but by a classical estimate the band is 0.21 eV wide at half its height at 300 K. As it came, that energy is 73 meV, for a Huang–Rhys factor of 2.0, which is only for information. The two states' parabolas cross 10.3 eV up, which is the classical barrier to capture without light. Any error in HSE06's gap passes into these energies.", "The level (0/−1) is probably shallow, since nearly all of its depth is the correction for the cell's size. Only the nearest neighbours are listed, so longer bonds may be left out. HSE06 often makes so wide a gap too narrow, by a few tenths of an eV or, in the widest, by over 2 eV, so levels may lie further from one edge or both than is given, and one just inside the true gap may be missed. The edges' error also passes into the formation energies of charged states, and of those with a shallow or localised carrier."]}, "run_times": {"this_property": ["Our DFT code, r²SCAN single point (4 atoms, 256 k-points): 3 s on 4 vCPUs (AMD EPYC).", "Our DFT code, HSE06 single point with band energies (4 atoms, 256 k-points, bands at 2 k-points): 15 s on 16 vCPUs (AMD EPYC).", "Our DFT code, r²SCAN single point with band energies (4 atoms, 400 k-points, bands at 4 k-points): 5 s on 4 vCPUs (AMD EPYC).", "Our DFT code, r²SCAN DFPT Γ-point phonons, permittivity and Born charges with their ground state (4 atoms, 256 k-points, 256-point k-mesh for the density and further k-points of its own for the field's response): 12 s on 4 vCPUs (AMD EPYC).", "pydefect, finite-size charge corrections, 7 runs: 2 to 3 s each on 4 vCPUs, summing to 17 s.", "Its runs, timed or not, include those on the perfect crystal, and any on an element, but not those behind its hull of competing phases."]}}